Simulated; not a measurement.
{"material": "Ti₂In₅ on 6H-SiC(000-1)", "family": "contacts to silicon carbide", "design": {"semiconductor": "6H-SiC", "face": "(000-1)", "contact": "Ti2In5"}, "name": "Ti₂In₅ on 6H-SiC(000-1)", "semiconductor": "6H-SiC", "semiconductor_face": "(000-1)", "contact": "Ti2In5", "contact_structure": "relaxed from COD 7222709", "contact_space_group": "P4/mbm", "spin": "none, so any magnetic order is left out", "terminating_element": null, "segregated_element": null, "method": "Periodic cells of alternating semiconductor and contact, each with two interfaces and its own orientation of the contact, which takes the strain. The learned potential PET-MAD chose each cell's endings and arrangement. Our DFT code then relaxed all but the semiconductor's middle in r²SCAN (PAW, 480 eV). A barrier joins r²SCAN's Fermi level to the bulk's HSE06 band edges through the electrostatic potential in that middle, with spin–orbit coupling in the valence edge. It is the named face's, and the interface energy is the mean of that face's and the opposite one's. The interface energy is against the bulk semiconductor and the strained contact, whose strain energy is the learned potential's, at the chemical potentials given, which are in the middle of any range that is left free, and against the pure element for any added atoms. That with no reservoir has each cell at the potentials that favour it least, of those that the two crystals allow. A relaxation has settled once its forces are under 0.12 eV/Å and the next step promises under 0.03 eV, or once they are under 0.35 eV/Å and two steps have gained under 0.03 eV.", "check_against_measurements": {"summary": "This method failed its comparison with measurements on such contacts. Against 8 published barriers of cleanly laid or reacted contacts on bare 6H-SiC, it was 0.39 eV off (root mean square), and 0.18 eV too high on average. Seven more, on oxygen-covered 3C-SiC, were 0.71 eV too low. Over all 15, the difference between two contacts was 0.51 eV off, which is worse than the 0.41 eV of predicting none, and had the right sign in only 12 of 23 pairs that differ by 0.2 eV or more. Most compounds, and interface energies, are unchecked. The calculated gaps are 0.11 to 0.14 eV under the measured ones in Hara's thesis (Kyoto University). So these values are this method's, and aren't known to be a real contact's.", "properties": {}}, "notes": ["with one cell, the barrier is that of the arrangement found, and another search could give a different one", "on this polar face the barrier is rough, as the potential's slope in the semiconductor's middle is followed in a straight line to the face", "every interface is clean and at 0 K; the search lets the outer 3 to 4 Å of each crystal mix, which for a reactive metal can take up most or all of the contact, as that may be only 11 Å thick", "the search is short and can miss the lowest arrangement, and the barriers have no image lowering or band bending", "the k-mesh is shifted to leave out the zone's centre, so states at a band's very edge aren't sampled; a negative barrier means that the Fermi level lies in the band, and its size is rough", "VASP supplied the band edges' small steps from the k-mesh to the true extrema, and the spin–orbit shift", "the search could add or remove outer atoms, so the element that meets the contact needn't be the one that usually ends this face"], "electron_barrier_eV": 1.47, "hole_barrier_eV": 1.44, "hse06_band_gap_eV": 2.91, "interface_energy_J_per_m2": 1.44, "interface_energy_with_no_reservoir_J_per_m2": 1.44, "values_are": "means over the cells", "cells_without_a_result": 0, "barrier_standard_error_eV": 0.27, "barrier_standard_error_is": "from the 0.27 eV by which such a contact's cells usually scatter", "chemical_potentials_against_the_elements_eV": {"Si": -0.36, "C": -0.36, "Ti": -0.43, "In": -0.17}, "cells": [{"contact_face": "(100)", "contact_strains_percent": [6.2, 3.0], "area_angstrom2": 65.6, "formula": "C72In30Si72Ti12", "electron_barrier_eV": 1.47, "hole_barrier_eV": 1.44, "interface_energy_J_per_m2": 1.44, "rough_electron_barrier_at_the_opposite_face_eV": 1.17, "k_mesh": [4, 4, 1], "largest_force_eV_per_angstrom": 0.098, "relaxation_settled": true, "thickest_mixed_layer_angstrom": 0.0, "contact_atoms": 42, "contact_atoms_over_3.6_angstrom_from_the_semiconductors": 26, "structure_from_the_learned_potential": {"lattice_angstrom": [[6.153, 0.0, 0.0], [0.0, 10.658, 0.0], [3.076, 1.821, 37.158]], "species": ["In", "In", "In", "In", "In", "In", "In", "In", "Ti", "Ti", "Si", "Si", "Si", "Si", "Si", "Si", "Si", "Si", "C", "C", "C", "C", "C", "C", "C", "C", "Si", "Si", "Si", "Si", "Si", "Si", "Si", "Si", "C", "C", "C", "C", "C", "C", "C", "C", "Si", "Si", "Si", "Si", "Si", "Si", "Si", "Si", "C", "C", "C", "C", "C", "C", "C", "C", "Si", "Si", "Si", "Si", "Si", "Si", "Si", "Si", "C", "C", "C", "C", "C", "C", "C", "C", "Si", "Si", "Si", "Si", "Si", "Si", "Si", "Si", "C", "C", "C", "C", "C", "C", "C", "C", "Si", "Si", "Si", "Si", "Si", "Si", "Si", "Si", "C", "C", "C", "C", "C", "C", "C", "C", "Si", "Si", "Si", "Si", "Si", "Si", "Si", "Si", "C", "C", "C", "C", "C", "C", "C", "C", "Si", "Si", "Si", "Si", "Si", "Si", "Si", "Si", "C", "C", "C", "C", "C", "C", "C", "C", "Si", "Si", "Si", "Si", "Si", "Si", "Si", "Si", "C", "C", "C", "C", "C", "C", "C", "C", "Ti", "Ti", "In", "In", "In", "In", "In", "In", "In", "In", "Ti", "Ti", "In", "In", "In", "In", "Ti", "Ti", "In", "In", "In", "In", "In", "In", "Ti", "Ti", "In", "In", "In", "In", "Ti", "Ti"], "cartesian_positions_angstrom": [[4.621, 4.668, -14.652], [1.544, 4.668, -14.652], [4.614, 1.734, -13.776], [1.538, 1.734, -13.776], [4.617, 9.514, -13.111], [1.54, 9.514, -13.111], [3.078, 6.721, -12.926], [0.001, 6.721, -12.926], [3.078, 3.624, -12.228], [0.001, 3.625, -12.228], [6.153, 1.766, -10.45], [3.076, 1.766, -10.45], [4.615, 9.75, -10.417], [1.539, 9.75, -10.417], [1.539, 4.489, -10.348], [4.616, 4.489, -10.348], [3.076, 7.099, -10.322], [6.153, 7.099, -10.322], [1.538, 0.878, -9.807], [4.615, 0.878, -9.807], [3.077, 3.563, -9.775], [6.154, 3.563, -9.775], [-0.0, 8.879, -9.765], [3.076, 8.879, -9.765], [4.615, 6.24, -9.702], [1.538, 6.24, -9.702], [1.539, 0.886, -7.902], [4.615, 0.886, -7.902], [3.077, 3.55, -7.881], [0.0, 3.551, -7.881], [3.077, 8.886, -7.868], [6.153, 8.886, -7.868], [4.615, 6.224, -7.829], [1.539, 6.224, -7.828], [4.616, 2.662, -7.27], [1.539, 2.663, -7.269], [0.001, 0.006, -7.266], [3.077, 0.006, -7.266], [3.077, 5.323, -7.238], [6.154, 5.323, -7.238], [4.615, 8.003, -7.238], [1.539, 8.003, -7.238], [6.155, 5.325, -5.342], [1.539, 8.0, -5.343], [0.001, 0.005, -5.361], [1.539, 2.662, -5.36], [3.078, 5.324, -5.342], [4.616, 7.999, -5.343], [3.078, 10.663, -5.361], [4.616, 2.662, -5.36], [4.616, 6.217, -4.719], [6.154, 8.888, -4.72], [4.616, 0.888, -4.727], [6.154, 3.548, -4.724], [1.539, 6.218, -4.719], [3.078, 8.887, -4.72], [1.539, 0.889, -4.727], [3.078, 3.548, -4.724], [4.615, 6.217, -2.831], [6.153, 8.882, -2.831], [4.615, 0.888, -2.831], [6.153, 3.553, -2.831], [1.538, 6.217, -2.831], [3.077, 8.882, -2.831], [1.538, 0.888, -2.831], [3.077, 3.553, -2.831], [3.077, 7.105, -2.204], [4.615, 9.77, -2.204], [3.077, 1.776, -2.204], [4.615, 4.441, -2.204], [6.153, 7.105, -2.204], [1.538, 9.77, -2.204], [6.153, 1.776, -2.204], [1.538, 4.441, -2.204], [3.077, 7.105, -0.317], [4.615, 9.77, -0.317], [3.077, 1.776, -0.317], [4.615, 4.441, -0.317], [6.153, 7.105, -0.317], [1.538, 9.77, -0.317], [6.153, 1.776, -0.317], [1.538, 4.441, -0.317], [6.153, 5.329, 0.307], [1.538, 7.993, 0.307], [0.0, 0.0, 0.307], [1.538, 2.664, 0.307], [3.077, 5.329, 0.307], [4.615, 7.993, 0.307], [3.077, 10.658, 0.307], [4.615, 2.664, 0.307], [6.153, 5.329, 2.2], [1.538, 7.993, 2.2], [0.0, 0.0, 2.2], [1.538, 2.664, 2.2], [3.077, 5.329, 2.2], [4.615, 7.993, 2.2], [3.077, 10.658, 2.2], [4.615, 2.664, 2.2], [3.077, 7.105, 2.831], [4.615, 9.77, 2.831], [3.077, 1.776, 2.831], [4.615, 4.441, 2.831], [6.153, 7.105, 2.831], [1.538, 9.77, 2.831], [6.153, 1.776, 2.831], [1.538, 4.441, 2.831], [3.077, 7.099, 4.732], [4.615, 9.762, 4.721], [3.076, 1.778, 4.715], [4.615, 4.446, 4.716], [6.153, 7.099, 4.732], [1.538, 9.762, 4.721], [6.153, 1.777, 4.715], [1.538, 4.446, 4.716], [4.615, 6.21, 5.366], [6.153, 8.878, 5.354], [4.615, 0.884, 5.336], [6.153, 3.558, 5.335], [1.538, 6.211, 5.366], [3.076, 8.878, 5.354], [1.538, 0.884, 5.336], [3.076, 3.558, 5.335], [3.076, 3.575, 7.213], [0.0, 3.575, 7.213], [1.538, 0.883, 7.216], [4.615, 0.885, 7.216], [0.0, 8.864, 7.25], [3.076, 8.864, 7.25], [4.615, 6.205, 7.276], [1.538, 6.203, 7.275], [4.615, 2.667, 7.794], [1.538, 2.665, 7.794], [-0.001, 0.008, 7.853], [3.077, 0.008, 7.852], [4.615, 7.984, 7.875], [1.538, 7.982, 7.874], [-0.001, 5.317, 7.911], [3.077, 5.317, 7.912], [4.616, 2.709, 9.658], [1.539, 2.709, 9.658], [0.0, 10.621, 9.742], [3.077, 10.621, 9.741], [4.614, 7.969, 9.792], [1.538, 7.969, 9.792], [3.078, 5.297, 9.867], [0.001, 5.297, 9.867], [3.076, 8.88, 10.325], [-0.001, 8.879, 10.325], [3.078, 3.48, 10.377], [0.001, 3.48, 10.377], [1.539, 0.936, 10.394], [4.615, 0.936, 10.394], [1.538, 6.194, 10.424], [4.616, 6.194, 10.425], [-0.001, 1.836, 11.694], [3.076, 1.836, 11.694], [3.08, 9.104, 12.571], [0.004, 9.104, 12.571], [1.544, 6.358, 12.724], [4.62, 6.358, 12.724], [4.61, 3.512, 13.519], [1.533, 3.512, 13.519], [4.621, 0.584, 14.204], [1.544, 0.584, 14.204], [0.004, 5.413, 15.174], [3.08, 5.413, 15.174], [1.538, 8.143, 15.471], [4.614, 8.143, 15.471], [1.556, 2.89, 16.49], [4.632, 2.89, 16.49], [0.003, 0.118, 16.733], [3.079, 0.118, 16.733], [1.543, 5.782, 17.7], [4.62, 5.782, 17.7], [1.55, 8.861, 18.407], [4.627, 8.861, 18.407], [1.536, 1.245, 19.085], [4.612, 1.245, 19.085], [0.008, 6.924, 20.015], [3.084, 6.924, 20.015], [1.561, 4.14, 20.325], [4.638, 4.14, 20.325], [1.544, 9.589, 21.374], [4.621, 9.589, 21.374], [0.002, 1.684, 21.596], [3.079, 1.684, 21.596]]}, "structure_relaxed_in_r2scan": {"lattice_angstrom": [[6.153, 0.0, 0.0], [0.0, 10.658, 0.0], [3.083, 1.821, 37.027]], "species": ["In", "In", "In", "In", "In", "In", "In", "In", "Ti", "Ti", "Si", "Si", "Si", "Si", "Si", "Si", "Si", "Si", "C", "C", "C", "C", "C", "C", "C", "C", "Si", "Si", "Si", "Si", "Si", "Si", "Si", "Si", "C", "C", "C", "C", "C", "C", "C", "C", "Si", "Si", "Si", "Si", "Si", "Si", "Si", "Si", "C", "C", "C", "C", "C", "C", "C", "C", "Si", "Si", "Si", "Si", "Si", "Si", "Si", "Si", "C", "C", "C", "C", "C", "C", "C", "C", "Si", "Si", "Si", "Si", "Si", "Si", "Si", "Si", "C", "C", "C", "C", "C", "C", "C", "C", "Si", "Si", "Si", "Si", "Si", "Si", "Si", "Si", "C", "C", "C", "C", "C", "C", "C", "C", "Si", "Si", "Si", "Si", "Si", "Si", "Si", "Si", "C", "C", "C", "C", "C", "C", "C", "C", "Si", "Si", "Si", "Si", "Si", "Si", "Si", "Si", "C", "C", "C", "C", "C", "C", "C", "C", "Si", "Si", "Si", "Si", "Si", "Si", "Si", "Si", "C", "C", "C", "C", "C", "C", "C", "C", "Ti", "Ti", "In", "In", "In", "In", "In", "In", "In", "In", "Ti", "Ti", "In", "In", "In", "In", "Ti", "Ti", "In", "In", "In", "In", "In", "In", "Ti", "Ti", "In", "In", "In", "In", "Ti", "Ti"], "cartesian_positions_angstrom": [[4.616, 4.674, -14.6], [1.54, 4.674, -14.6], [4.617, 1.726, -13.596], [1.54, 1.726, -13.596], [4.616, 9.507, -13.109], [1.539, 9.507, -13.109], [3.078, 6.749, -12.944], [0.001, 6.749, -12.944], [3.078, 3.673, -12.207], [0.001, 3.673, -12.207], [6.153, 1.768, -10.493], [3.076, 1.768, -10.493], [4.616, 9.747, -10.448], [1.539, 9.747, -10.448], [1.539, 4.499, -10.326], [4.616, 4.499, -10.326], [3.077, 7.085, -10.323], [6.154, 7.085, -10.323], [1.538, 0.88, -9.822], [4.615, 0.88, -9.822], [3.077, 3.562, -9.786], [6.154, 3.562, -9.786], [0.0, 8.873, -9.779], [3.077, 8.873, -9.779], [4.616, 6.237, -9.68], [1.539, 6.237, -9.68], [1.538, 0.88, -7.922], [4.615, 0.88, -7.922], [3.077, 3.546, -7.886], [0.0, 3.546, -7.886], [3.077, 8.882, -7.88], [6.154, 8.881, -7.88], [4.616, 6.222, -7.815], [1.539, 6.222, -7.815], [4.615, 2.656, -7.274], [1.539, 2.656, -7.273], [0.0, -0.0, -7.27], [3.077, 0.001, -7.269], [3.077, 5.316, -7.227], [6.154, 5.316, -7.228], [4.615, 8.001, -7.231], [1.539, 8.001, -7.231], [6.154, 5.32, -5.339], [1.538, 8.0, -5.344], [0.0, 0.001, -5.368], [1.538, 2.658, -5.366], [3.077, 5.32, -5.339], [4.615, 7.999, -5.344], [3.077, 10.659, -5.368], [4.615, 2.658, -5.366], [4.615, 6.217, -4.717], [6.153, 8.887, -4.717], [4.615, 0.887, -4.728], [6.153, 3.545, -4.723], [1.538, 6.218, -4.717], [3.077, 8.886, -4.717], [1.538, 0.887, -4.728], [3.077, 3.545, -4.723], [4.615, 6.217, -2.831], [6.153, 8.882, -2.831], [4.615, 0.888, -2.831], [6.153, 3.553, -2.831], [1.538, 6.217, -2.831], [3.077, 8.882, -2.831], [1.538, 0.888, -2.831], [3.077, 3.553, -2.831], [3.077, 7.105, -2.204], [4.615, 9.77, -2.204], [3.077, 1.776, -2.204], [4.615, 4.441, -2.204], [6.153, 7.105, -2.204], [1.538, 9.77, -2.204], [6.153, 1.776, -2.204], [1.538, 4.441, -2.204], [3.077, 7.105, -0.317], [4.615, 9.77, -0.317], [3.077, 1.776, -0.317], [4.615, 4.441, -0.317], [6.153, 7.105, -0.317], [1.538, 9.77, -0.317], [6.153, 1.776, -0.317], [1.538, 4.441, -0.317], [6.153, 5.329, 0.307], [1.538, 7.993, 0.307], [0.0, 0.0, 0.307], [1.538, 2.664, 0.307], [3.077, 5.329, 0.307], [4.615, 7.993, 0.307], [3.077, 10.658, 0.307], [4.615, 2.664, 0.307], [6.153, 5.329, 2.2], [1.538, 7.993, 2.2], [0.0, 0.0, 2.2], [1.538, 2.664, 2.2], [3.077, 5.329, 2.2], [4.615, 7.993, 2.2], [3.077, 10.658, 2.2], [4.615, 2.664, 2.2], [3.077, 7.105, 2.831], [4.615, 9.77, 2.831], [3.077, 1.776, 2.831], [4.615, 4.441, 2.831], [6.153, 7.105, 2.831], [1.538, 9.77, 2.831], [6.153, 1.776, 2.831], [1.538, 4.441, 2.831], [3.077, 7.102, 4.733], [4.615, 9.763, 4.723], [3.077, 1.777, 4.717], [4.615, 4.448, 4.717], [6.153, 7.102, 4.733], [1.538, 9.763, 4.723], [6.153, 1.777, 4.717], [1.538, 4.448, 4.717], [4.615, 6.213, 5.368], [6.154, 8.879, 5.358], [4.615, 0.884, 5.338], [6.153, 3.558, 5.336], [1.538, 6.213, 5.367], [3.077, 8.878, 5.358], [1.538, 0.884, 5.338], [3.077, 3.558, 5.336], [3.077, 3.575, 7.217], [0.0, 3.574, 7.217], [1.539, 0.88, 7.219], [4.615, 0.88, 7.219], [0.0, 8.866, 7.256], [3.077, 8.866, 7.256], [4.615, 6.209, 7.276], [1.539, 6.209, 7.275], [4.615, 2.661, 7.8], [1.539, 2.661, 7.8], [0.0, 0.006, 7.857], [3.077, 0.006, 7.857], [4.615, 7.985, 7.887], [1.539, 7.985, 7.887], [0.0, 5.32, 7.913], [3.077, 5.32, 7.913], [4.616, 2.721, 9.657], [1.539, 2.721, 9.657], [0.001, 10.623, 9.746], [3.077, 10.623, 9.746], [4.616, 7.98, 9.807], [1.539, 7.979, 9.807], [3.078, 5.321, 9.859], [0.0, 5.321, 9.859], [3.077, 8.891, 10.362], [0.001, 8.891, 10.362], [3.078, 3.503, 10.37], [0.001, 3.503, 10.37], [1.539, 0.932, 10.379], [4.616, 0.932, 10.378], [1.539, 6.209, 10.443], [4.616, 6.21, 10.443], [0.001, 1.858, 11.654], [3.078, 1.858, 11.654], [3.079, 9.052, 12.601], [0.002, 9.052, 12.601], [1.54, 6.295, 12.72], [4.617, 6.295, 12.72], [4.618, 3.46, 13.549], [1.542, 3.46, 13.549], [4.617, 0.509, 14.17], [1.541, 0.509, 14.17], [0.004, 5.375, 15.159], [3.08, 5.375, 15.159], [1.542, 8.125, 15.436], [4.618, 8.125, 15.436], [1.54, 2.93, 16.489], [4.617, 2.93, 16.489], [0.005, 0.142, 16.709], [3.082, 0.142, 16.709], [1.544, 5.756, 17.701], [4.621, 5.756, 17.701], [1.543, 8.886, 18.365], [4.62, 8.886, 18.365], [1.547, 1.277, 19.024], [4.623, 1.277, 19.024], [0.006, 6.945, 19.942], [3.082, 6.945, 19.942], [1.538, 4.132, 20.3], [4.615, 4.132, 20.3], [1.544, 9.591, 21.339], [4.621, 9.591, 21.339], [0.006, 1.762, 21.542], [3.083, 1.762, 21.542]]}}], "run_times": ["structure search with the learned potential PET-MAD (186 atoms): 987 s on 16 vCPUs (AMD EPYC).", "r²SCAN relaxation in our DFT code (186 atoms): 112 s on 16 vCPUs (Intel Xeon).", "r²SCAN single point in our DFT code (186 atoms): 709 s on 16 vCPUs (AMD EPYC)."]}